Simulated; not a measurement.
{"formula": "Pt3Cu5", "space_group": "C2/m", "property": "orbital make-up of the electronic states", "method": {"name": "r²SCAN, with Löwdin's projections of the states", "program": "our DFT code", "known_error": "In our tests on 61 crystals, our DFT code and VASP agreed within 0.05 eV on a centre and 1 point on a share nine times in ten, but another choice of orbitals often changes a share by 10 to 60% of itself, and typically moves a centre by 0.1 eV, or by 0.3 for an early metal's d and 0.7 for a metal's p."}, "notes": ["Our DFT code projects the states on free atoms' orbitals, made orthogonal by Löwdin's method, and our own script averages over energy, so counts and shares are approximate.", "A shell's centre is the mean energy of the middle 80% of its filled states, over all its element's atoms, and its marks are the means around their 10% and 90% points. Its count includes its share of the bonds, so a formally empty shell has one too.", "Energies are from the Fermi level, and states are counted down to −12 eV. A shell may have gaps between its marks, so its centre is a mean and needn't be a level. Weight in a distant band can pull a mark far out, and the centre too.", "Densities of states are of both spins, and are converged to about 5%, except beside narrow peaks and in dips. Those at the Fermi level are averaged over about 0.1 eV, so beside a steep edge they take in its tail.", "The rest of the states lies in shells that aren't named, such as most elements' outer s, or in no orbital, as between the atoms. Most metals' empty p shells aren't projected on, so their neighbours' counts and shares take in part of that weight.", "These states are calculated without spin–orbit coupling, which would split Pt 5d."], "values": {"filled_shells": {"Pt 5d": {"electrons_per_atom": 9.2, "centre_eV": -3.11, "lower_mark_eV": -5.5, "upper_mark_eV": -0.6}, "Cu 3d": {"electrons_per_atom": 9.7, "centre_eV": -2.45, "lower_mark_eV": -4.3, "upper_mark_eV": -1.0}}, "states_at_the_fermi_level_per_eV_per_atom": 0.49, "mean_states_per_eV_per_atom_in_ranges_from_the_fermi_level": {"−1.5 to 0 eV": 1.54, "−0.3 to 0 eV": 0.67, "0 to 0.3 eV": 0.39, "0 to 1.5 eV": 0.27}, "shares_at_the_fermi_level_percent": {"Pt 5d": 45, "Cu 3d": 28, "the rest": 26}, "states_at_the_fermi_level_per_eV_per_atom_of_its_element": {"Pt 5d": 0.59, "Cu 3d": 0.22}}, "structure": {"cell": {"a": 8.952, "b": 5.417, "c": 4.472, "beta": 105.88}, "sites": [["Pt", "2a", 0, 0, 0], ["Pt", "4i", 0.2539, 0, 0.5072], ["Cu", "2b", 0, 0.5, 0], ["Cu", "4e", 0.25, 0.25, 0], ["Cu", "4h", 0, 0.2536, 0.5]], "relaxed_in": "r²SCAN", "starting_structure": "a calculated one from the Alexandria database"}, "ground_state": {"method": "r²SCAN", "program": "our DFT code", "energy_above_hull_meV_per_atom": 18, "magnetic_order": "none"}, "notes_on_the_results": {"notes": ["Within 1.5 eV of the Fermi level the density of states, per eV and atom and averaged over about 0.1 eV, is highest (2.47) at −1.40 eV. Within 1.5 eV of the Fermi level it is lowest (0.20) at +1.40 eV."]}, "run_times": {"this_property": ["Our DFT code, r²SCAN single point with density of states (8 atoms, 8×8×8 k-mesh, 2,940-point k-mesh for the density of states): 38 s on 16 vCPUs (Intel Xeon)."]}}